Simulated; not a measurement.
{"formula": "Ra2MnPaO6", "space_group": "I4/mmm", "property": "magnetic ordering temperature, exchange couplings and magnons", "method": {"name": "r²SCAN+U (U = 1.7 eV on Mn) fit to collinear orders' energies, with a classical Monte Carlo", "program": "The DFT code and UppASD 6.0.2", "known_error": "On oxides and fluorides with a U it was mostly too low, and came within a quarter of the measured ordering temperature for 7 of 9 in our first test but only 1 of 11 in a second, where it gave 0.1 to 2 times the measured one, and it was far too high for a ferromagnetic iodide."}, "notes": ["These values belong to the calculated collinear order, which may well not be the real one, and another order would have others.", "The couplings are from the energies of collinear orders, with the relaxed crystal held. 14 runs were made, in cells of up to 40 atoms. The k-meshes have 16 to 32 points.", "The Curie–Weiss temperature is much rougher than an ordering temperature, and can have the wrong sign where couplings compete.", "A coupling's neighbours are the number of such pairs that an atom of its first site has, on average.", "With the same couplings, quantum spins S would have mean-field and Curie–Weiss temperatures (S + 1)/S times as large as these classical ones.", "With a U the couplings and magnons may still be too strong. Classical spins order too low, which can hide that in the temperature.", "The values leave out spin–orbit coupling.", "The remaining notes are on the crystal's structure and ground state.", "Nearly all the compounds of Ra from which the hull is built are copies of like elements' compounds, so a missing competing phase is likelier than usual.", "Few compounds of Pa have been made, so a missing competing phase is likelier than usual.", "In our tests on oxides, the gap in r²SCAN with a U missed measured ones by 0.5 eV on average, and was about as often too wide as too narrow.", "r²SCAN+U can choose the wrong magnetic order, or give one to a crystal that really has none.", "With a U, an order of the d orbitals can distort a crystal far more than it really does."], "caution": "Some of these results are doubtful; see the notes after them.", "structure": {"cell": {"a": 5.898, "c": 8.987}, "sites": [["Ra", "4d", 0, 0.5, 0.25], ["Mn", "2a", 0, 0, 0], ["Pa", "2b", 0, 0, 0.5], ["O", "4e", 0, 0, 0.2661], ["O", "8h", 0.2343, 0.2343, 0]], "relaxed_in": "r²SCAN+U (U = 1.7 eV on Mn)", "starting_structure": "a guess, made by putting other elements into another crystal's structure, with its cell estimated from like compounds, by learned potentials and a fit to DFT's volumes"}, "values": {"mean_field_temperature_K": 10, "curie_weiss_temperature_K": -21, "model_keeps_the_order": null, "magnon_bandwidth_meV": null, "mean_spins_with_what_they_induce_μB": {"Mn": 4.0}, "chief_couplings": [{"pair": "Mn–Mn", "distance_Å": 5.9, "neighbours": 4, "spins": "opposed", "J_meV": -0.8}, {"pair": "Mn–Mn", "distance_Å": 6.13, "neighbours": 8, "spins": "half opposed", "J_meV": -0.21}, {"pair": "Mn–Mn", "distance_Å": 8.34, "neighbours": 2, "spins": "parallel", "J_meV": -0.33}, {"pair": "Mn–Mn", "distance_Å": 8.34, "neighbours": 2, "spins": "parallel", "J_meV": 0.04}]}, "ground_state": {"method": "r²SCAN+U", "program": "dft", "energy_above_hull_meV_per_atom": 0, "magnetic_order": "antiferromagnetic"}, "notes_on_the_results": {"notes": ["They are fitted to E = −Σ J e·e over pairs of unit vectors, so a positive J favours parallel spins. There are 5 couplings, out to 8.3 Å, which take in those of longer bonds. The fit misses the energies by 0.01 meV per spin, where those energies span 4.1 meV per spin.", "All of one atom's couplings add up to: Mn +2.62 meV. In such a sum each counts as positive where it favours this order. In the model, parallel spins lie 4.1 meV per spin above this order, with the structure held.", "Cooled in UppASD, the model ends in a spiral or canted state, 0.01 meV per spin below this order. That gain is 0.8% of the cooled state's energy. In that state the Mn–Mn pairs at 6.13 Å that are parallel in this order have a mean cosine of −1.00, and the Mn–Mn pairs at 6.13 Å that are opposed in this order have a mean cosine of +0.90. The gain is under twice what the fit misses its own energies by, so it doesn't show which state is really lower.", "In a classical Monte Carlo (UppASD) the cooled state orders at 2.5 K, against 10 K in mean field. That state isn't the collinear order that was calculated, but is nearly level with it and has no net moment either, so its temperatures are taken for the crystal's. Couplings that oppose this order cancel 37% of those that favour it. The Monte Carlo's figure is sensitive to errors in that share.", "The remaining notes are on the crystal's structure and ground state.", "The crystal's relaxation began in space group Fm-3m with 10 atoms in the primitive cell, and didn't keep that symmetry.", "In rougher runs, whose k-points may differ, another magnetic order lies only 1.0 meV per Mn above the one that is given, and has a gap in r²SCAN+U that is about 0.3 eV wider."]}, "run_times": {"this_property": ["r²SCAN+U single point, 2 runs (20 atoms, 32 k-points, spin-polarised): 56 to 64 s each on 4 vCPUs (Intel Xeon).", "r²SCAN+U single point, 12 runs (40 atoms, spin-polarised): from 44 s (3×3×3 k-mesh) to 3.3 min (16 k-points) on 16 vCPUs (Intel Xeon), summing to 16 min.", "UppASD, classical Heisenberg Monte Carlo temperature scan with the model's ground state (2 spins and 16 couplings per cell, supercells of some thousands of spins): 21 s on 16 vCPUs (Intel Xeon).", "Together these used 4.4 vCPU-hours."]}}